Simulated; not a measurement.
{"formula": "BaBiO3", "space_group": "P2_1/c", "property": "point defect", "of": {"defect": "F on O's site", "site": ["O", "4e", 0.3103, 0.0071, 0.2395]}, "method": {"name": "HSE06 supercell at one k-point, with the atoms held where r²SCAN left them after a search in PBEsol, and corrected for its size", "program": "VASP 6.6.1, with our DFT code for the band gap and the permittivities, and pydefect 0.10.1 for the correction", "known_error": "Twenty donors' levels were 0.13 eV from measured ones on average, but the eight deeper than 0.1 eV were 0.3 off and the worst 1.2."}, "notes": ["Only the nearest neighbours are listed, so longer bonds may be left out."], "caution": "Some of these results are doubtful; see the notes after them.", "structure": {"cell": {"a": 6.2, "b": 6.154, "c": 10.645, "beta": 125.31}, "sites": [["Ba", "4e", 0.243, 0.0103, 0.7491], ["Bi", "2a", 0, 0, 0], ["Bi", "2d", 0.5, 0, 0.5], ["O", "4e", 0.1871, 0.2455, 0.461], ["O", "4e", 0.2127, 0.7295, 0.4616], ["O", "4e", 0.3103, 0.0071, 0.2395]], "relaxed_in": "r²SCAN", "starting_structure": "a measured one from the Crystallography Open Database"}, "values": {"host_band_gap_eV": 0.7, "stable_charges": null, "transition_levels": [{"charges": "+1/-1", "above_valence_band_eV": null, "below_conduction_band_eV": null}]}, "ground_state": {"method": "r²SCAN", "program": "our DFT code", "energy_above_hull_meV_per_atom": 0, "magnetic_order": "none"}, "notes_on_the_results": {"notes": ["Charges from +1 to −1 were calculated, in a supercell of 80 atoms whose images lie 12.3 Å apart. There, at one mean-value k-point, away from Γ, VASP relaxed eleven defect structures with PBEsol, and then, with r²SCAN, the best at each charge that the defect held. A relaxation stops, often at its first step in the second functional, once it is predicted to gain under 4 meV more in the first or 8 meV in the second, and that gain is counted. One that runs out of steps may have up to 50 meV left. The size correction (after Kumagai and Oba) uses a static permittivity of 31 to 39 by axis. Of three sites it is on the one that is lowest at a charge of +1, by 0.03 and 0.03 eV in PBEsol. Its other charges were started only there, and on another site its levels may differ.", "VASP then ran HSE06 on three of the defect's structures and on the perfect cell, with the atoms held. Those are the states that were stable in r²SCAN or might become so, and the hybrid hasn't tested any other charge. The valence-band top is the perfect cell's highest level, moved by r²SCAN's step from its k-point to the true top, and the gap of 0.7 eV is HSE06's by our DFT code. These values leave out spin–orbit coupling, which narrows the ground state's gap by 0.08 eV.", "As the Fermi level rises through the gap, the defect's charge seems to go from +1 to −1. (+1/−1) isn't settled: at a charge of 0, not every starting structure settled in the search for a distortion that traps its electron. Whatever that state's energy, the charges +1 and −1 cross 0.66 eV above the valence-band top and 0.05 eV below the conduction-band bottom, so the donor level is at least that deep. The charge of −1 may not be stable at all, since the state at a charge of 0 may lie lower.", "Counting from the valence-band top, the study from r²SCAN's energies, in the same gap, has (+1/0) not settled.", "At a charge of +1, it has 2 Bi at 2.29 to 2.46 Å and 1 Ba at 2.68 Å, where O had 2 Bi at 2.13 to 2.30 Å and 1 Ba at 2.70 Å. At a charge of −1, it has 2 Bi at 2.38 to 2.46 Å and 2 Ba at 2.59 to 2.81 Å, where O had 2 Bi at 2.13 to 2.30 Å and 2 Ba at 2.70 to 3.01 Å, and lies 0.4 Å off the site.", "Not every starting structure settled in the search for a distortion that traps an electron at a charge of +1, so a lower state at a charge of 0 may have been missed.", "These further numbers aren't settled. By HSE06's own states, at +1, 0 and −1, (+1/0) lies 0.07 eV inside the conduction band.", "The remaining notes are on the crystal's structure and ground state.", "In r²SCAN, a gap as narrow as this crystal's is often half the real one, or less."]}, "run_times": {"this_property": ["Our DFT code, r²SCAN single point (20 atoms, 36 k-points): 12 s on 4 vCPUs (AMD EPYC).", "Our DFT code, r²SCAN single point (20 atoms, 108 k-points): 12 s on 16 vCPUs (AMD EPYC).", "Our DFT code, HSE06 single point with band energies (20 atoms, 48 k-points, bands at 7 k-points): 5.0 min on 16 vCPUs (AMD EPYC).", "Our DFT code, r²SCAN single point with band energies (20 atoms, 75 k-points, bands at 4 k-points): 9 s on 16 vCPUs (AMD EPYC).", "Our DFT code, r²SCAN DFPT Γ-point phonons, permittivity and Born charges with their ground state (20 atoms, 72 k-points, 384-point k-mesh for the density and further k-points of its own for the field's response): 4.7 min on 16 vCPUs (AMD EPYC).", "pydefect, finite-size charge corrections, 12 runs: 2 to 3 s each on 4 vCPUs (Intel Xeon), summing to 25 s.", "Its runs, timed or not, include those on the perfect crystal, and the semilocal search for the defect's structures."]}}